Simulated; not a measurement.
{"material": "amorphous SiO₂/largely crystalline HfO₂ with an oxide layer of 50% Lu and 50% Mo", "family": "dipole layers between amorphous silica and largely crystalline hafnia", "design": {"dopant": "Lu", "codopant": "Mo", "share": 50}, "added_cations_1e14_per_cm2": {"Lu": 3.63, "Mo": 3.63}, "method": "Learned potentials made this structure. NEP89 quenched the two films, and PET-MAD relaxed them, and then, with every mass set to 25 u, melted the middle of the stack at 5000 K, held it at 3200 K for 4.5 ps, cooled it to 1400 K in 9 ps and then to 100 K, and relaxed it. r²SCAN at 500 eV (PAW, Γ point, dipole correction) then relaxed it for up to 12 steps, towards 0.12 eV/Å. Atoms tagged 0 stayed where the potentials put them, and those tagged 2 moved as one body. The undoped stacks' and crystalline oxides' values were calculated beforehand in the DFT code, with the same PAW files. A threshold shift is the vacuum step of a blank, which is the same stack with a layer of HfO₂, less this stack's.", "check_against_measurements": "This method missed its check: for six elements, differences between mean shifts were 0.32 V off, where 0.25 was allowed and predicting no change gives 0.44. That supports a large change's direction, and not its size. The other quantities are unchecked. No measured shift was compared for Lu. No measured shift was compared for Mo.", "limits": "There is no silicon channel, gate metal or fixed charge, and the layer was put at the interface by hand. The potentials have no explicit long-range electrostatics. PET-MAD's energies favour large dipoles more than r²SCAN's do, so it probably exaggerates differences between layers. The slab's free faces can set its gap. The melt's height is fixed by an assumed volume for each oxide, which the added thickness mostly repeats.", "note": "This is one small glass. Its step scatters from glass to glass by 0.6 to 1.2 V, depending on the layer, so only the mean of many is a prediction. A state's shares are as the DFT code divides it among the atoms, and another division would give other shares.", "zero_of_the_shifts": "The blank only adds HfO₂ to HfO₂, which should shift nothing, yet its vacuum step lies 0.26 ± 0.05 V from that of the stack with no layer, for an unknown cause. So the zero of these shifts is unsure by about that much, and those from the blank were mostly more negative than the measured ones. This layer's mean shift is negative from the blank and positive from the stack with no layer, so the calculation doesn't show which way it moves a threshold.", "threshold_shift_of_all_cells_V": {"mean": -0.122, "standard_error": 0.081, "cells": 127, "mean_from_the_stack_with_no_layer": 0.147}, "r2SCAN": {"vacuum_step_hafnia_less_silica_eV": -1.496, "slab_gap_eV": 2.535, "highest_filled_state_shares": {"Si": 0.0, "O": 0.94, "Hf": 0.05, "Mo": 0.0, "Lu": 0.01}, "lowest_empty_state_shares": {"Si": 0.0, "O": 0.38, "Hf": 0.01, "Mo": 0.57, "Lu": 0.04}, "threshold_shift_V": -0.421, "largest_force_left_eV_per_angstrom": 0.106, "dopants": {"Lu": {"effective_coordination_number": 5.6, "oxygen_bond_angstrom": 2.196, "share_of_its_oxygens_on_Si": 0.1, "share_of_its_oxygens_on_Hf": 0.45}, "Mo": {"effective_coordination_number": 3.98, "oxygen_bond_angstrom": 1.78, "share_of_its_oxygens_on_Si": 0.0, "share_of_its_oxygens_on_Hf": 0.35}}, "Si_O_Si_bridges": 47, "oxygens_on_one_Si": 2, "O_O_bonds": 0}, "structure_from_the_learned_potentials": {"cell_angstrom": [10.5, 10.5, 30.0], "elements": "Si Si O O Si O Si O O O O O Si O O O Si O O O O Si O O Si O O O O O Si O O O O O O Si O O Si O O O Si O O O O O O Si O Si O O O Si O Si Si O Si Si Si Si Si O Si O Si O O O O Hf O Hf O O Hf O O Hf Hf Hf O Hf Hf O Hf O O O O O O O O Hf Hf O O O Hf Hf O Hf O O O O O Hf O O Hf Hf O O O Hf O O O O O Hf O O O Hf Hf O O O O Hf Hf Hf O O O O O O O Mo O Mo O O Lu O O O Lu O Lu O O O Mo O O O Lu O Mo O", "tags": "11101100101010010100111100111001100011101110011100100000011110100000011022212222111112112111122221212221221222112112221111211121112221221121212111111111111111111111111111", "positions_angstrom": [[9.773, 7.451, 11.706], [9.881, 4.569, 11.34], [9.538, 7.594, 10.088], [8.092, 8.083, 7.8], [0.204, 2.841, 9.11], [8.344, 7.716, 12.448], [3.524, 4.917, 7.826], [3.116, 3.634, 6.881], [4.181, 8.383, 10.278], [4.098, 6.416, 5.334], [4.148, 3.219, 11.422], [0.769, 2.7, 5.905], [1.784, 9.074, 12.485], [2.774, 8.664, 6.304], [2.64, 6.227, 7.467], [7.675, 1.4, 9.717], [5.498, 5.743, 5.966], [0.176, 4.25, 9.945], [1.29, 6.825, 5.378], [4.812, 10.078, 5.898], [2.948, 7.923, 12.597], [4.403, 4.624, 10.635], [10.387, 5.963, 11.979], [3.922, 0.54, 10.84], [6.309, 0.128, 6.092], [5.06, 5.32, 7.472], [0.962, 4.799, 14.796], [4.184, 5.94, 11.526], [3.378, 4.626, 9.39], [6.863, 2.955, 7.535], [2.055, 2.389, 6.861], [5.202, 2.082, 9.304], [1.855, 9.574, 14.104], [10.346, 6.828, 7.719], [1.585, 2.335, 8.419], [8.13, 5.674, 8.813], [1.998, 9.573, 10.881], [7.426, 0.731, 11.187], [6.122, 1.498, 11.778], [6.619, 6.899, 5.91], [10.154, 1.709, 11.786], [10.35, 1.698, 10.182], [6.812, 7.005, 10.521], [3.594, 10.123, 8.333], [2.75, 7.057, 6.073], [8.267, 4.738, 11.185], [5.934, 4.6, 10.092], [7.154, 9.637, 11.084], [6.418, 1.572, 5.333], [9.166, 7.465, 5.478], [8.703, 1.031, 12.113], [3.431, 10.082, 6.727], [10.021, 4.987, 5.968], [7.791, 7.989, 6.193], [2.642, 0.963, 6.363], [6.151, 4.342, 5.359], [6.517, 0.387, 7.677], [4.226, 7.55, 11.7], [0.274, 8.488, 12.388], [3.373, 9.781, 9.98], [4.826, 1.851, 10.87], [9.66, 3.036, 7.888], [7.258, 5.489, 10.162], [9.029, 7.041, 8.639], [10.364, 6.546, 6.108], [6.956, 3.012, 5.902], [6.589, 1.735, 8.562], [8.534, 3.008, 5.506], [9.867, 3.431, 6.313], [5.669, 7.315, 17.374], [6.98, 8.138, 11.679], [7.341, 9.453, 5.64], [5.949, 7.369, 24.661], [8.342, 9.118, 22.654], [3.142, 0.368, 24.608], [5.186, 3.901, 19.126], [5.62, 2.118, 22.85], [9.759, 0.365, 23.139], [5.949, 0.369, 24.661], [3.092, 9.119, 22.652], [8.57, 9.088, 20.516], [4.332, 9.562, 16.229], [1.5, 2.208, 18.882], [2.807, 2.176, 20.54], [5.378, 7.167, 19.439], [7.093, 9.118, 24.239], [4.278, 7.366, 21.067], [8.29, 1.911, 20.525], [4.507, 7.368, 23.134], [1.766, 0.346, 20.67], [2.928, 9.127, 20.435], [8.731, 4.895, 15.39], [2.073, 9.488, 18.531], [5.62, 5.618, 22.849], [3.091, 2.119, 22.652], [0.7, 0.365, 24.664], [3.091, 5.622, 22.652], [1.537, 3.844, 20.81], [8.39, 3.869, 24.613], [4.664, 5.64, 15.926], [1.845, 5.615, 24.239], [5.949, 3.869, 24.663], [0.37, 9.117, 22.851], [0.417, 7.64, 16.603], [7.094, 5.618, 24.24], [1.845, 2.116, 24.239], [6.27, 6.2, 15.163], [7.094, 2.117, 24.24], [0.699, 3.866, 24.667], [3.14, 3.868, 24.607], [7.279, 7.674, 19.878], [1.809, 7.518, 20.595], [8.341, 2.119, 22.655], [8.302, 5.787, 20.438], [9.658, 0.326, 20.971], [3.141, 7.369, 24.61], [9.757, 7.366, 23.14], [4.508, 3.869, 23.135], [9.508, 7.347, 21.029], [9.246, 3.864, 20.898], [0.461, 10.414, 16.816], [2.557, 5.704, 20.542], [0.369, 5.616, 22.852], [4.176, 2.086, 18.955], [8.119, 7.996, 17.036], [7.152, 0.117, 20.46], [0.369, 2.116, 22.854], [5.511, 0.56, 19.366], [4.158, 3.826, 20.951], [9.501, 1.972, 18.978], [0.701, 7.366, 24.664], [1.846, 9.115, 24.238], [9.757, 3.866, 23.14], [8.942, 5.246, 18.656], [8.39, 7.368, 24.614], [8.391, 0.367, 24.612], [5.792, 4.576, 17.281], [0.585, 0.404, 19.002], [4.509, 0.37, 23.136], [0.128, 3.773, 19.241], [5.62, 9.119, 22.849], [4.295, 0.47, 21.005], [8.341, 5.62, 22.654], [3.964, 5.691, 19.039], [3.085, 6.933, 16.206], [4.694, 9.129, 19.21], [10.139, 3.288, 12.298], [3.265, 2.928, 15.593], [0.742, 0.888, 12.577], [5.982, 9.069, 16.568], [6.398, 5.331, 19.987], [1.224, 5.466, 18.925], [1.506, 5.693, 16.89], [6.567, 10.395, 17.643], [3.049, 4.103, 16.963], [4.072, 4.166, 14.551], [7.524, 5.842, 16.863], [9.514, 9.458, 18.686], [0.318, 0.521, 14.567], [6.712, 9.194, 15.07], [9.302, 9.481, 15.191], [4.397, 1.756, 16.024], [10.108, 3.811, 15.359], [5.58, 8.018, 12.488], [1.729, 2.131, 15.148], [6.619, 2.48, 19.581], [2.344, 8.971, 16.343], [0.11, 3.8, 17.079], [9.653, 8.892, 16.79], [9.523, 2.24, 14.815]]}, "structure_after_r2SCAN": {"cell_angstrom": [10.5, 10.5, 30.0], "elements": "Si Si O O Si O Si O O O O O Si O O O Si O O O O Si O O Si O O O O O Si O O O O O O Si O O Si O O O Si O O O O O O Si O Si O O O Si O Si Si O Si Si Si Si Si O Si O Si O O O O Hf O Hf O O Hf O O Hf Hf Hf O Hf Hf O Hf O O O O O O O O Hf Hf O O O Hf Hf O Hf O O O O O Hf O O Hf Hf O O O Hf O O O O O Hf O O O Hf Hf O O O O Hf Hf Hf O O O O O O O Mo O Mo O O Lu O O O Lu O Lu O O O Mo O O O Lu O Mo O", "tags": "11101100101010010100111100111001100011101110011100100000011110100000011022212222111112112111122221212221221222112112221111211121112221221121212111111111111111111111111111", "positions_angstrom": [[9.773, 7.461, 11.692], [9.921, 4.597, 11.318], [9.528, 7.604, 10.08], [8.092, 8.083, 7.8], [0.212, 2.87, 9.094], [8.356, 7.694, 12.451], [3.524, 4.917, 7.826], [3.116, 3.634, 6.881], [4.226, 8.302, 10.19], [4.098, 6.416, 5.334], [4.135, 3.139, 11.391], [0.769, 2.7, 5.905], [1.845, 8.965, 12.334], [2.774, 8.664, 6.304], [2.64, 6.227, 7.467], [7.667, 1.387, 9.718], [5.498, 5.743, 5.966], [0.223, 4.279, 9.932], [1.29, 6.825, 5.378], [4.812, 10.078, 5.898], [2.9, 7.729, 12.414], [4.446, 4.536, 10.612], [10.412, 5.986, 11.961], [3.994, 0.422, 10.854], [6.309, 0.128, 6.092], [5.06, 5.32, 7.472], [1.397, 4.669, 14.421], [4.293, 5.85, 11.51], [3.4, 4.606, 9.386], [6.863, 2.955, 7.535], [2.055, 2.389, 6.861], [5.19, 2.036, 9.301], [2.058, 9.548, 13.878], [10.346, 6.828, 7.719], [1.585, 2.335, 8.419], [8.13, 5.674, 8.813], [2.028, 9.503, 10.767], [7.445, 0.716, 11.19], [6.138, 1.475, 11.786], [6.619, 6.899, 5.91], [10.164, 1.742, 11.753], [10.282, 1.756, 10.151], [6.813, 6.96, 10.554], [3.594, 10.123, 8.333], [2.75, 7.057, 6.073], [8.309, 4.714, 11.166], [5.98, 4.514, 10.076], [7.184, 9.617, 11.102], [6.418, 1.572, 5.333], [9.166, 7.465, 5.478], [8.726, 1.058, 12.101], [3.431, 10.082, 6.727], [10.021, 4.987, 5.968], [7.791, 7.989, 6.193], [2.642, 0.963, 6.363], [6.151, 4.342, 5.359], [6.517, 0.387, 7.677], [4.259, 7.46, 11.606], [0.289, 8.516, 12.322], [3.428, 9.715, 9.934], [4.837, 1.775, 10.867], [9.66, 3.036, 7.888], [7.271, 5.455, 10.163], [9.029, 7.041, 8.639], [10.364, 6.546, 6.108], [6.956, 3.012, 5.902], [6.589, 1.735, 8.562], [8.534, 3.008, 5.506], [9.867, 3.431, 6.313], [5.935, 7.233, 16.923], [6.984, 8.118, 11.695], [7.341, 9.453, 5.64], [6.165, 7.275, 24.225], [8.558, 9.024, 22.217], [3.358, 0.274, 24.172], [5.416, 3.804, 18.668], [5.836, 2.025, 22.414], [9.974, 0.271, 22.703], [6.165, 0.275, 24.225], [3.308, 9.025, 22.215], [8.78, 8.986, 20.095], [4.605, 9.478, 15.774], [1.722, 2.105, 18.46], [3.036, 2.08, 20.103], [5.614, 7.065, 18.986], [7.309, 9.024, 23.802], [4.53, 7.268, 20.625], [8.511, 1.821, 20.083], [4.723, 7.274, 22.698], [2.006, 0.254, 20.268], [3.177, 9.025, 20.008], [9.132, 4.939, 14.88], [2.333, 9.39, 18.149], [5.836, 5.524, 22.413], [3.307, 2.026, 22.216], [0.916, 0.271, 24.228], [3.307, 5.528, 22.216], [1.762, 3.743, 20.386], [8.606, 3.775, 24.177], [4.975, 5.563, 15.505], [2.061, 5.522, 23.803], [6.165, 3.776, 24.226], [0.586, 9.023, 22.415], [0.698, 7.512, 16.2], [7.31, 5.524, 23.803], [2.061, 2.022, 23.803], [6.573, 6.086, 14.716], [7.31, 2.023, 23.803], [0.915, 3.772, 24.231], [3.356, 3.774, 24.171], [7.504, 7.574, 19.448], [2.06, 7.413, 20.185], [8.557, 2.025, 22.218], [8.514, 5.696, 20.008], [9.883, 0.234, 20.536], [3.357, 7.275, 24.174], [9.973, 7.272, 22.703], [4.724, 3.775, 22.699], [9.723, 7.253, 20.604], [9.47, 3.773, 20.463], [0.708, 10.289, 16.508], [2.805, 5.6, 20.102], [0.585, 5.522, 22.416], [4.403, 1.984, 18.517], [8.384, 7.863, 16.659], [7.38, 0.028, 20.024], [0.585, 2.023, 22.418], [5.746, 0.466, 18.929], [4.386, 3.745, 20.498], [9.728, 1.88, 18.547], [0.917, 7.272, 24.228], [2.062, 9.021, 23.802], [9.973, 3.772, 22.704], [9.178, 5.157, 18.234], [8.606, 7.275, 24.178], [8.606, 0.273, 24.176], [6.111, 4.512, 16.861], [0.803, 0.311, 18.627], [4.725, 0.276, 22.7], [0.362, 3.69, 18.81], [5.836, 9.025, 22.412], [4.538, 0.376, 20.57], [8.557, 5.526, 22.218], [4.202, 5.605, 18.58], [3.384, 6.854, 15.804], [4.94, 9.031, 18.772], [10.194, 3.331, 12.316], [3.55, 2.84, 15.213], [0.835, 0.942, 12.414], [6.246, 8.987, 16.144], [6.618, 5.229, 19.564], [1.478, 5.366, 18.503], [1.824, 5.591, 16.465], [6.839, 10.298, 17.23], [3.383, 3.989, 16.609], [4.372, 4.069, 14.174], [7.856, 5.733, 16.396], [9.761, 9.325, 18.309], [0.506, 0.478, 14.392], [7.002, 9.126, 14.657], [9.533, 9.397, 14.871], [4.681, 1.661, 15.627], [10.43, 3.76, 14.897], [5.548, 8.012, 12.452], [1.985, 2.042, 14.852], [6.847, 2.386, 19.135], [2.623, 8.873, 15.992], [0.343, 3.79, 16.644], [9.919, 8.75, 16.432], [9.704, 2.156, 14.662]]}, "run_times": ["melt and quench of 2 cells with the learned potential PET-MAD, 64 runs (170 atoms): 2,502 to 6,261 s each on 4 vCPUs (AMD EPYC, Intel Xeon).", "r²SCAN relaxation, 128 runs (170 atoms): 121 to 1,230 s each on 16 vCPUs (AMD EPYC, Intel Xeon).", "HSE06 single point, 4 runs (170 atoms): 420 to 879 s each on 16 vCPUs (AMD EPYC)."]}